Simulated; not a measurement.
{"formula": "LaLuO3", "space_group": "Pnma", "property": "Seebeck coefficient against doping and temperature", "of": {"carriers": "holes"}, "method": {"name": "Boltzmann equation at a constant relaxation time, on HSE06's bands with spin–orbit coupling, as our own script fitted them to its levels and r²SCAN's", "program": "The DFT code and BoltzTraP2 26.3.1"}, "notes": ["BoltzTraP2 interpolated the bands from 101 k-points that symmetry leaves distinct, and misses further points near the edges by about 4 meV.", "Each mass is that of one parabolic band with as many holes and the same conductivity or Seebeck coefficient.", "The values without an axis are for grains of all orientations side by side.", "While one sign of carrier conducts, the coefficient depends on how the relaxation time changes with energy, and not on its length. The second set of values has scattering in proportion to the density of states, which in doped crystals missed measurements by more, nearly always falling short, and sometimes had the wrong sign.", "Doping only moves the Fermi level in the static crystal's bands, which is crude at 10²¹ per cm³. Phonon drag and polarons are left out, and whether the crystal can be so doped or so heated isn't calculated.", "The remaining notes are on the crystal's structure and ground state.", "The gap in r²SCAN is typically 20 to 30% too narrow, by our tests."], "caution": "Some of these results are doubtful; see the notes after them.", "values": {"seebeck_coefficient_microvolt_per_K": null}, "structure": {"cell": {"a": 6.009, "b": 8.373, "c": 5.818}, "sites": [["La", "4c", 0.0491, 0.25, 0.4856], ["Lu", "4a", 0, 0, 0], ["O", "4c", 0.4498, 0.25, 0.62], ["O", "8d", 0.1963, 0.5637, 0.6947]], "relaxed_in": "r²SCAN", "starting_structure": "a calculated one from the Materials Project"}, "ground_state": {"method": "r²SCAN", "program": "dft", "energy_above_hull_meV_per_atom": 0, "magnetic_order": "none"}, "notes_on_the_results": {"notes": ["The fit to HSE06's levels misses by more than our check allows. So the figures are only a guide, and aren't counted as this crystal's values.", "The bands are r²SCAN's, corrected by a fit to HSE06's own levels at 62 k-points. Near the edges the fit misses a point that is left out of it by about 42 meV, on average.", "The bands have a gap of 6.27 eV, against a gap of 4.44 eV in r²SCAN with spin–orbit coupling. HSE06 places f bands only roughly, so these results would be unreliable if the narrow f bands of La lay near a band edge, which this calculation doesn't tell.", "Within 0.3 eV of their top, the valence bands have maxima at Γ (one valley), at Γ (one valley, 0.08 eV lower), at Γ (one valley, 0.15 eV lower), at the zone-boundary point k = (0.5, 0, 0) (one valley, 0.20 eV lower) and further off at other points. Here k is in the reciprocal axes of the conventional cell. Near the valence band's top the fit misses one of HSE06's own levels by 156 meV, so a valley there may be only the fit's, and the holes' masses and coefficients may be well off. Near the conduction band's bottom the fit misses one of HSE06's own levels by 233 meV. Valleys with a barrier of under 15 meV between them count as one.", "The highest power factor is sought among the dopings of 10¹⁷ to 10²¹ per cm³ that give the coefficient the carriers' own sign, and leave the Fermi level within 0.5 eV of the gap. At 300, 600 and 900 K it is still rising at one of those limits."], "on_the_method": {"known_error": "In our only tests with gaps over 1 eV in r²SCAN, on three oxides and TiCoSb, whose gaps reach 2.2 eV, it fell short of all 14 measured coefficients, typically by a third."}}, "run_times": {"this_property": ["r²SCAN+SOC single point with band energies, 5 runs (20 atoms, 36 k-points): from 21 s (bands at 8 k-points) to 56 s (bands at 58 k-points) on 16 vCPUs (AMD EPYC), summing to 2.9 min.", "Gaussian-process model of a hybrid's correction to the bands, 5 runs: 2 to 3 s each on 4 vCPUs, summing to 12 s.", "HSE06+SOC single point with band energies, 9 runs (20 atoms, 18 k-points, bands at 6 k-points, light settings): 95 s to 2.5 min each on 32 vCPUs (AMD EPYC), summing to 19 min.", "BoltzTraP2, band interpolation and Boltzmann transport (20 atoms, 32 bands, 101 irreducible k-points): 8 s on 4 vCPUs (AMD EPYC).", "BoltzTraP2, band interpolation and search for valleys (20 atoms, 32 bands, 101 irreducible k-points): 3 s on 4 vCPUs (AMD EPYC).", "Together these used 11 vCPU-hours."]}}